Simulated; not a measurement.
{"formula": "CaPb3I8", "space_group": "R-3m", "property": "electric field gradients and quadrupole couplings", "method": {"name": "r²SCAN+rVV10", "program": "dft", "known_error": "In our tests on 74 crystals, 83 quadrupole couplings of various elements lay typically 10% from the measured ones, and within 25% four times in five, though small ones can be far off."}, "notes": ["The gradients are for atoms at rest. Vzz is the tensor's principal value of largest size. A coupling is the size of eQVzz/h, for the isotope's tabulated quadrupole moment Q (Stone, IAEA, INDC(NDS)-0833, 2021). A site's number counts its element's sites in the structure's order.", "Spin–orbit coupling is left out, which can move the gradients at and beside Pb and I. In our tests it moved some heavy elements' by next to nothing, and Bi's in Bi₂Se₃ by over half.", "We haven't compared a gradient at Pb1 and Pb2 with measurement, so the known error doesn't cover it.", "The remaining notes are on the crystal's structure and ground state.", "Without spin–orbit coupling, the gap in r²SCAN+rVV10 of a halide of Tl or Pb is typically about 10% too narrow.", "With spin–orbit coupling a gap in r²SCAN+rVV10 is usually too narrow, so it needn't be nearer the real one than the gap without."], "structure": {"cell": {"a": 4.537, "c": 84.577}, "sites": [["Ca", "3a", 0, 0, 0], ["Pb", "3b", 0, 0, 0.5], ["Pb", "6c", 0, 0, 0.4162], ["I", "6c", 0, 0, 0.0605], ["I", "6c", 0, 0, 0.1443], ["I", "6c", 0, 0, 0.228], ["I", "6c", 0, 0, 0.3128]], "relaxed_in": "r²SCAN+rVV10", "starting_structure": "a calculated one, made by putting other elements into a structure from the Materials Project or the Crystallography Open Database and relaxing it with the learned potential PET-OMat"}, "values": {"sites": {"Ca": {"Vzz_1e21_V_per_m2": 0.4, "asymmetry": 0.0, "isotope": "43Ca", "quadrupole_coupling_size_MHz": 0.39, "highest_NQR_line_MHz": 0.084}, "Pb1": {"Vzz_1e21_V_per_m2": 1.19, "asymmetry": 0.0}, "Pb2": {"Vzz_1e21_V_per_m2": 1.16, "asymmetry": 0.0}, "I1": {"Vzz_1e21_V_per_m2": 1.89, "asymmetry": 0.0, "Vzz_axis": "along c", "isotope": "127I", "quadrupole_coupling_size_MHz": 31.5, "highest_NQR_line_MHz": 9.45}, "I2": {"Vzz_1e21_V_per_m2": 1.9, "asymmetry": 0.0, "Vzz_axis": "along c", "isotope": "127I", "quadrupole_coupling_size_MHz": 31.6, "highest_NQR_line_MHz": 9.48}, "I3": {"Vzz_1e21_V_per_m2": 1.92, "asymmetry": 0.0, "Vzz_axis": "along c", "isotope": "127I", "quadrupole_coupling_size_MHz": 31.9, "highest_NQR_line_MHz": 9.58}, "I4": {"Vzz_1e21_V_per_m2": -3.54, "asymmetry": 0.0, "Vzz_axis": "along c", "isotope": "127I", "quadrupole_coupling_size_MHz": 58.9, "highest_NQR_line_MHz": 17.7}}}, "ground_state": {"method": "r²SCAN+rVV10", "program": "dft", "energy_above_hull_meV_per_atom": 1, "magnetic_order": "none"}, "notes_on_the_results": {"notes": ["By Löwdin's projections, I2's p orbital along the axis of Vzz holds 1.75 electrons, and the two across it 1.75 each on average; I3's p orbital along the axis of Vzz holds 1.75 electrons, and the two across it 1.75 each on average; I4's p orbital along the axis of Vzz holds 1.83 electrons, and the two across it 1.80 each on average. These counts move charge from anions to cations, so they compare only between sites with like neighbours, and to about 0.03 electron. In our tests an imbalance of under 0.2 electron followed the gradient poorly."]}, "run_times": {"this_property": ["r²SCAN+rVV10 single point with electric field gradients (12 atoms, 100 k-points): 49 s on 4 vCPUs (Intel Xeon).", "r²SCAN+rVV10 single point (12 atoms, 100 k-points): 66 s on 4 vCPUs (Intel Xeon).", "Together these used 7.7 vCPU-minutes."]}}